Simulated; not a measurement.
{"formula": "CdSbAsO6", "space_group": "P-31c", "property": "band gap", "method": {"name": "HSE06, without phonons or spin–orbit coupling, but for the values that name the coupling", "program": "dft", "known_error": "In our tests on 31 oxides and halides of Zn, Cd, Ga, In, Ge, Sn or Sb, HSE06's gap was nearly always narrower than the measured one, by 0.55 eV on average."}, "notes": ["The change that spin–orbit coupling makes to the gap is from HSE06 made self-consistent with it."], "values": {"band_gap_eV": 3.75, "gap_type": "indirect", "valence_top_at": "M", "conduction_bottom_at": "Γ", "least_direct_gap_eV": 3.86, "least_direct_gap_at": "Γ", "band_gap_with_spin_orbit_eV": 3.75, "least_direct_gap_with_spin_orbit_eV": 3.85}, "structure": {"cell": {"a": 5.063, "c": 9.687}, "sites": [["Cd", "2b", 0, 0, 0], ["Sb", "2c", "1/3", "2/3", 0.25], ["As", "2d", "2/3", "1/3", 0.25], ["O", "12i", 0.0211, 0.3813, 0.6418]], "relaxed_in": "r²SCAN", "starting_structure": "a calculated one from the Alexandria database"}, "ground_state": {"method": "r²SCAN", "program": "dft", "energy_above_hull_meV_per_atom": 14, "band_gap_eV": 2.64, "band_gap_with_spin_orbit_eV": 2.65, "magnetic_order": "none"}, "run_times": {"this_property": ["HSE06 single point with band energies (18 atoms, 48 k-points, bands at 3 k-points): 19 s on 16 vCPUs (Intel Xeon).", "HSE06 single point (18 atoms, 32 k-points): 10 s on 16 vCPUs (AMD EPYC).", "HSE06+SOC single point (18 atoms, 32 k-points): 78 s on 16 vCPUs (Intel Xeon).", "Together these used 29 vCPU-minutes."]}}